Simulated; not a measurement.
{"formula": "La3IrIn5", "space_group": "P-62m", "property": "Mössbauer parameters", "of": {"nucleus": "193Ir"}, "method": {"name": "r²SCAN", "program": "dft", "known_error": "These runs use's own PAW data, which differ from the ground state's."}, "notes": ["Spin–orbit coupling is left out, which can move the gradients at and beside Ir and In. In our tests it moved some heavy elements' by next to nothing, and Bi's in Bi₂Se₃ by over half."], "structure": {"cell": {"a": 7.674, "c": 4.734}, "sites": [["La", "3f", 0.3858, 0, 0], ["Ir", "1a", 0, 0, 0], ["In", "2d", "1/3", "2/3", 0.5], ["In", "3g", 0.7676, 0, 0.5]], "relaxed_in": "r²SCAN", "starting_structure": "a guess, made by putting other elements into another crystal's structure, and relaxing or resizing it with learned potentials"}, "values": {"sites": {"Ir": {"isomer_shift_mm_per_s": 0.48, "quadrupole_splitting_mm_per_s": -0.9, "Vzz_1e21_V_per_m2": -5.85, "asymmetry": 0, "Vzz_axis": "along c"}}}, "ground_state": {"method": "r²SCAN", "program": "dft", "energy_above_hull_meV_per_atom": 0, "magnetic_order": "none"}, "notes_on_the_results": {"notes": ["The parameters are for atoms at rest. Velocities are for the γ ray of 73 keV. The splitting has the sign of eQVzz, for the ground level's tabulated quadrupole moment Q of +751 mb (Stone, IAEA, INDC(NDS)-0833, 2021).", "By Löwdin's projections in the DFT code, Ir's d orbitals hold 8.05 electrons, and dxy + dx²−y² − (dxz + dyz)/2 − dz² is +0.12, with z along the axis of Vzz. These counts move charge from anions to cations, so they compare only between sites with like neighbours, and to about 0.03 electron. A positive imbalance makes Vzz more positive, but uneven p orbitals, which aren't counted, often outweigh it.", "The isomer shift is against Ir metal, from the density at the nucleus by a straight line that is fitted to the measured shifts of 7 sites. So few sites make the known error itself unsure, and five of them are complex ions, which we calculated in salts of our own choice."]}, "run_times": {"this_property": ["r²SCAN single point with electric field gradients (9 atoms, 2,057 k-points): 4.1 min on 4 vCPUs (Intel Xeon).", "r²SCAN single point with electric field gradients on a coarser k-mesh as a check (9 atoms, 1,134 k-points): 46 s on 4 vCPUs (Intel Xeon).", "r²SCAN single point (9 atoms, 539 k-points): 41 s on 4 vCPUs (AMD EPYC).", "Together these used 22 vCPU-minutes."]}}